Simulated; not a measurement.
{"formula": "BaIn2Se4", "space_group": "Fddd", "property": "point defect", "of": {"defect": "Ba vacancy", "site": ["Ba", "8b", 0.125, 0.125, 0.625]}, "method": {"name": "r²SCAN+rVV10 supercell at one k-point, searched from several starting structures in PBEsol, corrected for its size, and set against HSE06's band edges", "program": "VASP 6.6.1, with our DFT code for the band edges and the permittivity, and pydefect 0.10.1 for the correction", "known_error": "This sort of defect wasn't checked systematically, but donors' levels deeper than 0.1 eV were 0.4 eV from measured ones on average, and anion vacancies' 0.6 eV, and localised holes were up to 0.8 eV too deep; formation energies were 0.5 eV off for Schottky and Frenkel pairs, nearly all in halides, and a like calculation of neutral oxygen vacancies was 0.8 eV off."}, "notes": ["Charges from +4 to −2 were calculated, in a supercell of 56 atoms whose images lie 13.2 Å apart. There, at one mean-value k-point, away from Γ, VASP relaxed 40 defect structures with PBEsol, and then, with r²SCAN+rVV10, the best at each charge that the defect held. A relaxation stops, often at its first step in the second functional, once it is predicted to gain under 4 meV more in the first or 8 meV in the second, and that gain is counted. One that runs out of steps may have up to 50 meV left. The size correction (after Kumagai and Oba) uses a static permittivity of 8.0 to 10.6 by axis. Of three sites it is on the one that is lowest at a charge of −2, by 0.02 and 0.07 eV in PBEsol. Its other charges were started only there, and on another site its levels may differ.", "The remaining notes are on the crystal's structure and ground state.", "The gap in r²SCAN+rVV10 is typically 20 to 30% too narrow, by our tests."], "caution": "Some of these results are doubtful; see the notes after them.", "values": {"host_band_gap_eV": 2.67, "stable_charges": [2, 0, -1, -2], "transition_levels": [{"charges": "+2/0", "above_valence_band_eV": 0.66, "below_conduction_band_eV": 2.01}, {"charges": "0/-1", "above_valence_band_eV": null, "below_conduction_band_eV": null}, {"charges": "-1/-2", "above_valence_band_eV": 0.96, "below_conduction_band_eV": 1.71, "kind": "hole localised at the defect"}], "formation_energy_with_fermi_level_at_valence_band_top_eV": {"+4": 1.55, "+2": 0.85, "+1": 2.21, "0": 2.18, "-1": 2.93, "-2": 3.88}, "formation_energy_with_fermi_level_in_mid_gap_eV": 1.21, "growth_for_these_energies": {"favours_the_defect": "most", "chemical_potentials_from_elements_at_0_K_eV": {"Ba": -5.39}, "in_equilibrium_with": ["elemental Se", "solid In₂Se₃ (structure by analogy)"]}, "opposite_growth": {"chemical_potentials_from_elements_at_0_K_eV": {"Ba": -3.66}, "in_equilibrium_with": ["solid Ba₂In₂Se₅ from the Materials Project", "solid InSe from the Materials Project"], "adds_to_formation_energy_eV": 1.74}, "unpaired_electrons": {"+2": 0, "0": 0, "-1": 1, "-2": 0}, "capture_of_a_carrier": {"charge_before": -1, "captures": "electron", "zero_phonon_line_eV": 1.71, "relaxation_energy_eV": 0.38, "mean_phonon_energy_meV": 17, "huang_rhys_factor": 22.7, "classical_barrier_to_nonradiative_capture_eV": 1.16, "emission_peak_if_radiative_eV": 1.33, "emission_width_at_300_K_eV": 0.34}}, "structure": {"origin_choice": 2, "cell": {"a": 13.639, "b": 22.529, "c": 22.768}, "sites": [["Ba", "8a", 0.125, 0.125, 0.125], ["Ba", "8b", 0.125, 0.125, 0.625], ["Ba", "16g", 0.125, 0.125, 0.3726], ["In", "32h", 0.0868, 0.3043, 0.2498], ["In", "32h", 0.1245, 0.2613, 0.7507], ["Se", "32h", 0.001, 0.25, 0.3372], ["Se", "32h", 0.0014, 0.2504, 0.6633], ["Se", "32h", 0.0043, 0.0927, 0.2488], ["Se", "32h", 0.0166, 0.0853, 0.7512]], "relaxed_in": "r²SCAN+rVV10", "starting_structure": "a calculated one from the Materials Project"}, "ground_state": {"method": "r²SCAN+rVV10", "program": "our DFT code", "energy_above_hull_meV_per_atom": 0, "magnetic_order": "none"}, "notes_on_the_results": {"notes": ["Aligned by the mean electrostatic potential, HSE06's valence-band top lies 0.27 eV below r²SCAN+rVV10's, and its conduction-band bottom 0.19 eV above r²SCAN+rVV10's, whose gap is 2.21 eV with the supercell's settings. Unless it is said below, a deep level stays put while those edges move, so its depth changes by that edge's shift.", "The level (+2/0) takes more than one electron at once (negative U), and there the charge +1 lies 0.70 eV higher. The level (0/−1) isn't settled, since if the localised hole comes out too deep, it comes out too near the valence band. The crossing (0/−2) doesn't depend on that, and lies 0.85 eV above the valence-band top. At the level (−1/−2) the hole is localised on a single Se (one with 1 Ba and 2 In neighbours). Its energy is taken from the orbital that it empties, in the distorted cell with that orbital filled, since r²SCAN would spread it out, and moves with the valence-band top from r²SCAN to HSE06.", "At a charge of −2, its 8 nearest Se (at first 3.35 to 3.40 Å away) move about 0.05 Å inwards. At a charge of 0, one Se atom nearby moves 1.8 Å, and then has 1 Se at 2.42 Å and 2 In at 2.72 to 2.88 Å. At a charge of +2, one Se atom nearby moves 4.5 Å, into the empty site, and then has 3 Se at 2.47 to 2.81 Å. At a charge of −1 the defect has the localised hole. 63% of its orbital is on one Se, with 7% on another Se nearby. The first Se's 2 bonds to In, of 2.59 Å, lengthen by 0.08 Å, and its bond to Ba, of 3.38 Å, lengthens by 0.07 Å. The Se moves 0.23 Å relative to those neighbours.", "At a charge of +4 it or the atoms near it can rearrange, but the best such structure that was found misses being stable by 0.70 eV where it comes nearest: one Se atom nearby moves 4.4 Å, into the empty site, and then has 2 Se at 2.48 Å, and 5 atoms have between them formed 3 Se–Se bonds of 2.41 to 2.48 Å.", "At a charge of −1 the defect can capture an electron from the conduction-band bottom, which frees 1.71 eV. The atoms then move, by 5.3 amu^½ Å in mass-weighted distance, and give 0.38 eV to phonons, so the emission peaks at 1.33 eV. Of that relaxation, 0.10 eV is the correction for the cell's size, mostly for the ions' polarisation beyond it. The motion and its forces are only those within the cell. By the forces that set off that motion, the phonons' mean energy is 17 meV, and so the Huang–Rhys factor is 23. That makes the band 0.19 eV wide at half its height in the cold, and 0.34 eV at 300 K. The two states' parabolas cross 1.2 eV up, which is the classical barrier to capture without light. Any error in HSE06's gap passes into these energies. Stiff modes rule the phonons' mean energy, so the Huang–Rhys factor is a lower bound. In our tests in GaN, this method's emission peaks were 0.15 to 0.9 eV too low.", "At a charge of +2 and 0 at least one starting structure didn't settle, or rearranged the whole cell, and is left out. At a charge of 0 or above, the vacancy's holes can bond the anions around it in many ways. So further starting structures brought those anions together, or moved one towards the empty site. The most promising new structures, if any, were also relaxed in r²SCAN+rVV10, and count where it finds them clearly lower. A still lower one isn't ruled out.", "These numbers aren't settled, and are only for information. Counted from the valence-band top, the runs put the level (0/−1) at 0.75 eV.", "With the Fermi level less than 0.73 eV below the conduction-band bottom its energy is below zero, so it would form until it had pushed the Fermi level back.", "The size correction reaches 1.6 eV, so the energy at a charge of +4 is less sure. The charge −1 is stable by only 0.10 eV, which is within this method's error, so it may not be stable at all. At a charge of +2 it has in effect become Se on Ba's site beside a vacancy of Se. No barrier to that change was calculated, so a plain vacancy may persist, with other levels. Only the nearest neighbours are listed, so longer bonds may be left out. HSE06 often makes so wide a gap too narrow, by a few tenths of an eV or, in the widest, by over 2 eV, so levels may lie further from one edge or both than is given, and one just inside the true gap may be missed. The edges' error also passes into the formation energies of charged states, and of those with a shallow or localised carrier."]}, "run_times": {"this_property": ["Our DFT code, r²SCAN single point, 2 runs (56 atoms): 13 s (9 k-points) and 30 s (3×3×3 k-mesh) on 16 vCPUs (AMD EPYC).", "Our DFT code, r²SCAN single point with band energies, 3 runs (56 atoms): from 22 s (9 k-points, bands at 4 k-points) to 35 s (3×3×3 k-mesh, bands at 4 k-points) on 16 vCPUs (AMD EPYC), summing to 90 s.", "Our DFT code, HSE06 single point (56 atoms, 3 k-points): 6.6 min on 32 vCPUs (AMD EPYC).", "Our DFT code, r²SCAN DFPT Γ-point phonons, permittivity and Born charges with their ground state (56 atoms, 2×2×2 k-mesh, further k-points of its own for the field's response): 9.4 min on 16 vCPUs (AMD EPYC).", "pydefect, finite-size charge corrections, 45 runs: 1 to 3 s each on 4 vCPUs, summing to 1.7 min.", "Its runs, timed or not, include those on the perfect crystal, and any on an element, but not those behind its hull of competing phases."]}}